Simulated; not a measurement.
{"formula": "Rb2Bi2(SeO3)3F2", "space_group": "Cm", "property": "point defect", "of": {"defect": "Ba on Rb's site", "site": ["Rb", "2a", 0.4246, 0, 0.3419]}, "method": {"name": "HSE06 supercell at one k-point, with the atoms held where r²SCAN left them after a search in PBEsol, and corrected for its size", "program": "VASP 6.6.1, with our DFT code for the band gap and the permittivities, and pydefect 0.10.1 for the correction"}, "notes": ["Charges from +1 to −1 were calculated, in a supercell of 54 atoms whose images lie 9.8 Å apart. There, at one mean-value k-point, away from Γ, VASP relaxed twelve defect structures with PBEsol, and then, with r²SCAN, the best at each charge that the defect held. A relaxation stops, often at its first step in the second functional, once it is predicted to gain under 4 meV more in the first or 8 meV in the second, and that gain is counted. One that runs out of steps may have up to 50 meV left. The size correction (after Kumagai and Oba) uses a static permittivity of 11 to 39 by axis. Of two sites it is on the one that is lowest at a charge of +1, by 0.23 eV in PBEsol. Its other charges were started only there, and on another site its levels may differ.", "This Ba has its usual valence at a charge of +1, so at −1 the last electrons may be trapped on the host's atoms beside it. Only the nearest neighbours are listed, so longer bonds may be left out.", "In such a compound of Bi, HSE06's gap may be too wide as well as too narrow, and the levels' depths err with it.", "The remaining notes are on the crystal's structure and ground state.", "With spin–orbit coupling a gap in r²SCAN is usually too narrow, so it needn't be nearer the real one than the gap without."], "caution": "Some of these results are doubtful; see the notes after them.", "values": {"host_band_gap_eV": 4.53, "stable_charges": null, "transition_levels": [{"charges": "+1/-1", "above_valence_band_eV": null, "below_conduction_band_eV": null}]}, "structure": {"cell": {"a": 13.189, "b": 5.971, "c": 7.719, "beta": 92.91}, "sites": [["Rb", "2a", 0, 0, 0], ["Rb", "2a", 0.4246, 0, 0.3419], ["Bi", "2a", 0.1151, 0, 0.5226], ["Bi", "2a", 0.7115, 0, 0.1821], ["Se", "2a", 0.3088, 0, 0.8973], ["Se", "2a", 0.6117, 0, 0.7498], ["Se", "2a", 0.8432, 0, 0.5623], ["O", "2a", 0.1878, 0, 0.8135], ["O", "2a", 0.5843, 0, 0.9635], ["O", "2a", 0.9415, 0, 0.4246], ["O", "4b", 0.0378, 0.2849, 0.6683], ["O", "4b", 0.2723, 0.2842, 0.4775], ["O", "4b", 0.3092, 0.2237, 0.0357], ["F", "4b", 0.0973, 0.2522, 0.2669]], "relaxed_in": "r²SCAN", "starting_structure": "a measured one from the Crystallography Open Database"}, "ground_state": {"method": "r²SCAN", "program": "our DFT code", "energy_above_hull_meV_per_atom": 0, "magnetic_order": "none"}, "notes_on_the_results": {"notes": ["VASP then ran HSE06 on three of the defect's structures and on the perfect cell, with the atoms held. Those are the states that were stable in r²SCAN or might become so, and the hybrid hasn't tested any other charge. The valence-band top is the perfect cell's highest level, moved by r²SCAN's step from its k-point to the true top, and the gap of 4.5 eV is HSE06's by our DFT code. These values leave out spin–orbit coupling, which narrows the ground state's gap by 0.69 eV.", "The study in r²SCAN has these doubts. At a charge of −1, but for the move of the conduction-band bottom to HSE06's, electrons are bound hardly more deeply than in the perfect crystal, if at all, and may lie on the host. So that charge isn't counted. Whether a charge more negative than +1 is stable isn't known, since that turns on an energy that this method can't give. The hybrid ran only on its structures, so a level beside a charge of −1 isn't settled here either.", "As the Fermi level rises through the gap, the defect's charge seems to go from +1 to −1. (+1/−1) isn't settled, and came out 3.10 eV above the valence-band top and 1.43 eV below the conduction-band bottom. It takes more than one electron at once (negative U), and there the charge 0 lies 0.64 eV higher.", "Counting from the valence-band top, the study from r²SCAN's energies, in the same gap, has (+1/−1) at 3.01 eV. Not all of that study's levels are settled.", "At a charge of +1, it has 2 F at 2.70 Å and 8 O at 2.75 to 3.07 Å, where Rb had 2 F at 2.80 Å and 8 O at 2.87 to 3.14 Å. At a charge of −1, it has 8 O at 2.59 to 3.09 Å and 2 F at 2.72 to 2.82 Å, where Rb had 2 F at 2.80 Å and 8 O at 2.87 to 3.14 Å, and one O atom has moved 0.9 Å off its site.", "The remaining notes are on the crystal's structure and ground state.", "Without spin–orbit coupling, a wide gap in r²SCAN of an oxide of Bi is typically within about 10% of the measured edge of absorption."], "on_the_method": {"known_error": "Twenty donors' levels were 0.13 eV from measured ones on average, but the eight deeper than 0.1 eV were 0.3 off and the worst 1.2."}}, "run_times": {"this_property": ["Our DFT code, r²SCAN single point (18 atoms, 36 k-points): 13 s on 4 vCPUs (AMD EPYC).", "Our DFT code, HSE06 single point with band energies (18 atoms, 30 k-points, bands at 3 k-points): 82 s on 16 vCPUs (AMD EPYC).", "Our DFT code, r²SCAN single point with band energies (18 atoms, 75 k-points, bands at 4 k-points): 53 s on 4 vCPUs (Intel Xeon).", "Our DFT code, r²SCAN DFPT Γ-point phonons, permittivity and Born charges with their ground state (18 atoms, 36 k-points, further k-points of its own for the field's response): 70 s on 16 vCPUs (AMD EPYC).", "pydefect, finite-size charge corrections, 13 runs: 2 to 3 s each on 4 vCPUs, summing to 31 s.", "Its runs, timed or not, include those on the perfect crystal, and the semilocal search for the defect's structures."]}}